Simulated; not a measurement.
{"formula": "TiPd4Pt", "space_group": "C2/m", "property": "optical response and colour of a metal", "method": {"name": "r²SCAN", "program": "dft", "known_error": "In our tests on 21 metals, its reflectance near 633 nm missed the measured one by 4 percentage points in the median, but by 19 to 28 in copper, TiN and AuAl₂, and in an earlier test by 38 in VN."}, "notes": ["The spectrum is that of independent particles, without local fields or spin–orbit coupling. The free electrons' damping isn't calculated, but taken as 0.1 eV. The transitions between bands are smeared by 0.1 eV, and their lifetimes, which would smooth peaks and dips, are left out.", "A reflectance is a flat surface's at normal incidence, and the colour is that of its mirror reflection in daylight. They and ε are means over polarisations. The film is free-standing and has that mean ε, and the sunlight is AM1.5G. The sphere is far smaller than the wavelength, and a value for a range is a mean over photon energy.", "The lowest plasmon is taken as the first energy at which ε₁ rises through zero with an ε₂ under 2, or under 5 if that zero is sharp. The strongest peak of energy loss can lie far higher. Over 8 eV ε₁ often grazes zero, so the plasmon can be many eV wide, and another zero could have counted. Its energy hasn't been tested against measurement."], "caution": "The crystal's structure or ground state is in some doubt; see the notes after the results.", "structure": {"cell": {"a": 4.793, "b": 8.329, "c": 4.752, "beta": 109.53}, "sites": [["Ti", "2a", 0, 0, 0], ["Pd", "4g", 0, 0.3347, 0], ["Pd", "4h", 0, 0.1648, 0.5], ["Pt", "2d", 0, 0.5, 0.5]], "relaxed_in": "r²SCAN", "starting_structure": "a calculated one from the Alexandria database"}, "values": {"unscreened_plasma_energy_of_free_electrons_eV": 4.59, "least_unscreened_plasma_energy_over_polarisations_eV": 4.33, "polarisation_of_plasmon_and_onset": "in the direction in which the crystal conducts best", "lowest_plasmon_eV": 8.45, "interband_onset_eV": null, "reflectance_percent": {"450 nm": 67, "550 nm": 64, "633 nm": 66, "650 nm": 66}, "permittivity_at_633_nm": {"ε1": -6.7, "ε2": 37}, "interband_ε2": {"0.5 eV": 88, "0.75 eV": 72, "1 eV": 52, "1.25 eV": 41, "1.5 eV": 34, "2 eV": 35, "3 eV": 18, "5 eV": 5.6}, "plasmonic_quality_−ε1/ε2_at_633_nm": 0.18, "colour_CIELAB": {"L*": 84, "a*": 1, "b*": -1, "C*": 2}, "sunlight_absorbed_by_an_opaque_piece_percent": 33, "daylight_through_a_10_nm_film_percent": 13, "width_of_hyperbolic_range_eV": 0.0, "absorption_of_a_small_sphere_in_water_um2_per_um3": {"400 to 700 nm": 9.5, "700 to 1350 nm": 3.5}, "mean_interband_ε2_from_800_to_2500_nm": 55}, "ground_state": {"method": "r²SCAN", "program": "dft", "energy_above_hull_meV_per_atom": 66, "magnetic_order": "none"}, "notes_on_the_results": {"notes": ["The free electrons' plasma energy is 4.59 eV (4.8 along a, 4.6 along b and 4.3 perpendicular to the ab plane). The plasmon is given for light polarised in the direction in which the crystal conducts best. That polarisation's ε₁ first rises through zero at 1.57 eV, but with an ε₂ of 34 that is too damped to count as a plasmon. The lowest zero that is sharp, or has little loss, is the plasmon at 8.45 eV.", "For light polarised in the direction in which the crystal conducts best, the ε₂ of the transitions between bands is already over 1 at 0.3 eV, the lowest energy that is looked at, so no onset is given. A clear window, in which it stays under 1 just above the plasmon, is looked for only where the plasmon lies under 5 eV.", "At 633 nm, depending on the polarisation, the reflectance runs from 63 to 69%, a contrast of 6 points.", "The absorption of a small sphere of it in water has no strong, clear peak between 0.5 and 5 eV, but rises to 93 μm² per μm³ by 5 eV. The sphere's plasmon needs ε₁ near −3.5 and a small ε₂.", "From 1.24 eV to 1.81 eV, ε₁ is negative for one polarisation and positive for another, and that is the widest of several such stretches. But to count as hyperbolic it has to be larger in size than ε₂ in both, and no such range is 0.05 eV wide. Within that stretch it comes nearest at 1.49 eV, where ε is −7.3 + 36i at 36° from a and 7.6 + 37i at 17° from c.", "The remaining notes are on the crystal's structure and ground state.", "Another structure of this formula, one built by analogy with a form of ScPd₄Pt, in space group Cmmm, lies 64 meV per atom below the crystal."]}, "run_times": {"this_property": ["r²SCAN single point with independent-particle optics (6 atoms, 9×9×9 k-mesh, 110 bands, k·p interpolation between the k-points): 4.5 min on 4 vCPUs (Intel Xeon)."]}}